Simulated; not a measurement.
{"formula": "BaAuGa2", "space_group": "Cmcm", "property": "electric field gradients and quadrupole couplings", "method": {"name": "r²SCAN", "program": "dft", "known_error": "These runs use's own PAW data, which differ from the ground state's."}, "notes": ["The gradients are for atoms at rest. Vzz is the tensor's principal value of largest size. A coupling is the size of eQVzz/h, for the isotope's tabulated quadrupole moment Q (Stone, IAEA, INDC(NDS)-0833, 2021).", "Spin–orbit coupling is left out, which can move the gradients at and beside Au. In our tests it moved some heavy elements' by next to nothing, and Bi's in Bi₂Se₃ by over half."], "caution": "Some of these results are doubtful; see the notes after them.", "values": {"sites": {"Ba": {"Vzz_1e21_V_per_m2": 13.1, "asymmetry": 0.57, "isotope": "137Ba", "quadrupole_coupling_size_MHz": 74.8, "highest_NQR_line_MHz": 39.3}, "Au": {"Vzz_1e21_V_per_m2": 13.5, "asymmetry": 0.97, "Vzz_axis": "along b", "isotope": "197Au", "quadrupole_coupling_size_MHz": 179, "highest_NQR_line_MHz": 102}, "Ga": {"Vzz_1e21_V_per_m2": 4.46, "asymmetry": 0.29, "isotope": "69Ga", "quadrupole_coupling_size_MHz": 18.4, "highest_NQR_line_MHz": 9.34}}}, "structure": {"cell": {"a": 4.357, "b": 12.469, "c": 7.314}, "sites": [["Ba", "4c", 0, 0.0528, 0.25], ["Au", "4c", 0, 0.7767, 0.25], ["Ga", "8f", 0, 0.3305, 0.0629]], "relaxed_in": "r²SCAN", "starting_structure": "a calculated one from the Alexandria database"}, "ground_state": {"method": "r²SCAN", "program": "dft", "energy_above_hull_meV_per_atom": 65, "magnetic_order": "none"}, "notes_on_the_results": {"notes": ["By Löwdin's projections in the DFT code, Au's d orbitals hold 9.54 electrons, and dxy + dx²−y² − (dxz + dyz)/2 − dz² is −0.07, with z along the axis of Vzz. These counts move charge from anions to cations, so they compare only between sites with like neighbours, and to about 0.03 electron. A positive imbalance makes Vzz more positive, but uneven p orbitals, which aren't counted, often outweigh it.", "The gradient at Au is less sure than the known error says. Those of linear gold(I) were 11 to 38% too small, and those of square-planar gold(III) up to 1.9 mm/s off, most of all where the measured one is near zero.", "At Ba and Ga, a coarser mesh of k-points may change the gradient by up to a quarter, or by 0.04 × 10²¹ V/m² where it is small.", "Where the asymmetry is near 1, Vzz's sign and axis say little."]}, "run_times": {"this_property": ["r²SCAN single point with electric field gradients (8 atoms, 2,100 k-points): 89 s on 4 vCPUs (Intel Xeon).", "r²SCAN single point with electric field gradients on a coarser k-mesh as a check (8 atoms, 900 k-points): 61 s on 4 vCPUs (Intel Xeon).", "r²SCAN single point (8 atoms, 480 k-points): 32 s on 4 vCPUs (AMD EPYC).", "Together these used 12 vCPU-minutes."]}}